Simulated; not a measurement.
{"formula": "HfFeAl4", "space_group": "Pmma", "property": "relaxed structure and formation energy", "method": {"name": "r²SCAN", "program": "dft", "known_error": "On magnetic metals in our tests, it missed measured formation enthalpies by 0.08 eV per atom and volumes by 2% on average. Its competing phases and elements may have used any of our builds. Put on one zero, their energies agreed within 0.13 meV per atom in nine of ten, but about one magnetic run in fifty ended in another state."}, "notes": ["A learned potential took the relaxation's first steps, and DFT finished it. No distortion of lower symmetry was looked for, except any that an order of spins or orbitals brings, so the crystal may be unstable against one.", "The values with spin–orbit coupling rest on a further run, with no atom moved and the spins started along c. All the others leave it out.", "The hull is built from a list of measured and predicted phases of these elements, in the same method. Most of those were relaxed by a learned potential and then loosely by DFT, which in a few left the potential's cell as it was.", "In our tests the cohesive energies of 22 transition metals missed by 0.4 eV per atom on average, and a compound carries its elements' errors in proportion.", "The states at the Fermi level are averaged over about 0.1 eV.", "A label such as Al1 counts that element's sites, in the structure's order.", "The formation energy is relative to hcp Hf, ferromagnetic bcc Fe and fcc Al.", "Our list of phases has no other structure of this formula, so none was compared.", "r²SCAN puts the magnetic metals Cr, Fe and Co too low in energy beside many of their compounds, so one that has been made can seem unstable, most of all where that element is among its competing phases. In our tests, the formation energies of CoSb, Co₂P, Zr₂Co, HfCo₂, FeGe, FeSi and Cr₃Si lay about 0.1 to 0.2 eV per atom above measured ones, but those of Pt's alloys with Cr or Fe (CrPt₃, FePt, FePt₃ and Fe₃Pt) lay about as far below.", "r²SCAN can give a metal moments that are too large, or that the real one lacks, and can choose the wrong order."], "values": {"formation_energy_eV_per_atom": -0.261, "energy_above_hull_meV_per_atom": 141, "cohesive_energy_eV_per_atom": 4.49, "band_gap_eV": 0.0, "states_at_fermi_level_per_eV_per_atom": 0.35, "unenhanced_sommerfeld_coefficient_mJ_per_K2_per_mol_of_atoms": 0.83, "density_g_per_cm3": 6.06, "volume_Å3_per_atom": 15.63, "magnetic_order": "antiferromagnetic", "kind_of_order_is_decided_in_this_method": true, "net_moment_μB_per_formula_unit": 0.0, "formation_energy_with_spin_orbit_eV_per_atom": -0.26, "band_gap_with_spin_orbit_eV": 0.0, "states_at_fermi_level_with_spin_orbit_per_eV_per_atom": 0.35, "dimensions_of_bonding": 3, "is_polar": false, "nearest_neighbours_Å": {"Fe–Al": 2.3, "Hf–Fe": 2.58}, "neighbours": {"Hf": "1 Fe at 2.58 Å and 12 Al at 2.95 to 3.12 Å", "Fe": "8 Al (2 at 2.30, 4 at 2.48 and 2 at 2.56 Å) and 1 Hf at 2.58 Å", "Al1": "2 Fe at 2.30 Å (180° apart), 8 Al (4 at 2.71 and 4 at 2.85 Å) and 2 Hf at 3.12 Å [cuboctahedron]", "Al2": "2 Fe at 2.56 Å, 8 Al (2 at 2.69, 4 at 2.71 and 2 at 2.91 Å) and 2 Hf at 2.95 Å [distorted cuboctahedron]", "Al3": "2 Fe at 2.48 Å, 6 Al at 2.60 to 2.91 Å and 4 Hf (2 at 3.07 and 2 at 3.09 Å)"}, "shortest_distances_of_other_pairs_Å": {"Hf–Hf": 3.92, "Fe–Fe": 3.92}, "lowest_mixture_of_other_formulas": [{"formula": "HfFe4Al8", "space_group": "I4/mmm", "share_of_atoms": 0.542, "formation_energy_eV_per_atom": -0.354, "structure_is_from": "the Materials Project"}, {"formula": "HfAl3", "space_group": "I4/mmm", "share_of_atoms": 0.333, "formation_energy_eV_per_atom": -0.439, "structure_is_from": "the Materials Project"}, {"formula": "HfAl2", "space_group": "P6_3/mmc", "share_of_atoms": 0.125, "formation_energy_eV_per_atom": -0.512, "structure_is_from": "the Materials Project"}], "energy_above_that_mixture_meV_per_atom": 141}, "structure": {"cell": {"a": 7.428, "b": 3.916, "c": 6.446}, "sites": [["Hf", "2e", 0.25, 0, 0.3882], ["Fe", "2e", 0.25, 0, 0.7891], ["Al", "2a", 0, 0, 0], ["Al", "2f", 0.25, 0.5, 0.0456], ["Al", "4j", 0.0652, 0.5, 0.6868]], "relaxed_in": "r²SCAN", "before_relaxation": {"source": "a calculated one from the Alexandria database", "space_group": "Pmma", "cell": {"a": 7.472, "b": 3.925, "c": 6.495}, "sites": [["Hf", "2e", 0.25, 0, 0.3913], ["Fe", "2e", 0.25, 0, 0.7883], ["Al", "2a", 0, 0, 0], ["Al", "2f", 0.25, 0.5, 0.047], ["Al", "4j", 0.0643, 0.5, 0.6868]]}}, "run_times": {"relaxation_and_ground_state": ["The learned potential PET-OMat, first guess at the structure, which DFT may not use (12 atoms): 9 s on 4 vCPUs (Intel Xeon).", "r²SCAN single point, 8 runs (12 atoms): from 18 s (168 k-points, light settings) to 58 s (192 k-points, spin-polarised, light settings) on 4 vCPUs (Intel Xeon), summing to 4.7 min.", "r²SCAN single point, 4 runs (24 atoms, spin-polarised): from 10 s (96 k-points, light settings) to 21 s (84 k-points, light settings) on 16 vCPUs, summing to 64 s.", "r²SCAN relaxation, 3 runs: from 7 s (12 atoms, 224 k-points, 5 steps) to 39 s (24 atoms, 96 k-points, spin-polarised, 7 steps) on 16 vCPUs, summing to 55 s.", "r²SCAN single point with band energies (24 atoms, 240 k-points, bands at 138 k-points, spin-polarised): 33 s on 16 vCPUs (AMD EPYC).", "r²SCAN single point with density of states (24 atoms, 54 k-points, 432-point k-mesh for the density of states, spin-polarised): 50 s on 16 vCPUs (Intel Xeon).", "r²SCAN+SOC single point with density of states (24 atoms, 54 k-points, 432-point k-mesh for the density of states): 3.1 min on 16 vCPUs (Intel Xeon).", "Together these used 2.1 vCPU-hours."]}}